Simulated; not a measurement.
{"formula": "YIr2O6", "space_group": "P-31m", "property": "a calculation that gave no result", "of": {"calculation": "a fit to the energies of spin orders", "settings": {"transition": "Néel"}}, "method": {"name": "a fit to the energies of spin orders, for the crystal as relaxed in r²SCAN", "program": "The DFT code for the ground state"}, "notes": ["Those differ slightly, which adds to the error of any difference between the runs, and can by itself fail a check.", "The remaining notes are on the crystal's structure and ground state.", "The ground state's two gaps alone don't show whether spin–orbit coupling has inverted the bands.", "With spin–orbit coupling a gap in r²SCAN is usually too narrow, unless the bands are inverted, so it needn't be nearer the real one than the gap without.", "The magnetic orders were compared without spin–orbit coupling, which is strong on Ir, and can change which is lowest.", "r²SCAN can choose the wrong magnetic order, or give one to a crystal that really has none."], "caution": "The crystal's structure or ground state is in some doubt; see the notes after the results.", "structure": {"cell": {"a": 5.205, "c": 4.779}, "sites": [["Y", "1a", 0, 0, 0], ["Ir", "2d", "1/3", "2/3", 0.5], ["O", "6k", 0.3583, 0, 0.2785]], "relaxed_in": "r²SCAN", "starting_structure": "a calculated one from the Alexandria database"}, "ground_state": {"method": "r²SCAN", "program": "dft", "energy_above_hull_meV_per_atom": 70, "magnetic_order": "antiferromagnetic"}, "notes_on_the_results": {"notes": ["The calculation in r²SCAN gave no ordering temperature. The couplings were to be fitted to the energies of collinear orders. 13 runs were made, in cells of up to 18 atoms, of which 6 are left out, for moments that changed their sizes or directions. The k-meshes have 90 to 216 points. That leaves too few to fix the couplings, so there are no values. Spins that turn over or change size with their order don't follow a Heisenberg model.", "The remaining notes are on the crystal's structure and ground state.", "Without a U, the gap in r²SCAN of a compound with moments on an open d shell can be several times too narrow."]}, "run_times": {"this_calculation": ["r²SCAN single point, 3 runs (spin-polarised): from 10 s (9 atoms, 6×6×6 k-mesh) to 17 s (18 atoms, 108 k-points) on 4 vCPUs (AMD EPYC), summing to 42 s.", "r²SCAN single point, 8 runs (18 atoms, spin-polarised): from 8 s to 17 s (both of those: 96 k-points) on 16 vCPUs (AMD EPYC), summing to 97 s.", "r²SCAN single point, 5 runs (spin-polarised): from 27 s (18 atoms, 108 k-points) to 88 s (9 atoms, 6×6×6 k-mesh) on 4 vCPUs (AMD EPYC), summing to 4.6 min.", "r²SCAN single point (18 atoms, 90 k-points, spin-polarised): 3.1 min on 16 vCPUs (AMD EPYC).", "Together these used 96 vCPU-minutes."]}}